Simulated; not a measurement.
{"formula": "AgAu7In2Sn2", "space_group": "I4/mmm", "property": "Mössbauer parameters", "of": {"nucleus": "119Sn"}, "method": {"name": "r²SCAN", "program": "dft", "known_error": "In our tests its isomer shifts missed 27 measured ones by 0.12 mm/s on average, and its splittings were typically a quarter off, and too large for tin(II)."}, "notes": ["The parameters are for atoms at rest. Velocities are for the γ ray of 23.87 keV. The splitting has the sign of eQVzz, for the excited level's tabulated quadrupole moment Q of −132 mb (Stone, IAEA, INDC(NDS)-0833, 2021).", "The isomer shift is against CaSnO₃ or SnO₂, from the density at the nucleus by a straight line that is fitted to the measured shifts of 27 sites. How well it ranks similar crystals hasn't been tested.", "Spin–orbit coupling is left out, which can move the gradients at and beside Au, In and Sn. In our tests it moved some heavy elements' by next to nothing, and Bi's in Bi₂Se₃ by over half."], "values": {"sites": {"Sn": {"isomer_shift_mm_per_s": 2.47, "quadrupole_splitting_mm_per_s": -0.04}}}, "structure": {"cell": {"a": 3.97, "c": 34.185}, "sites": [["Ag", "2a", 0, 0, 0], ["Au", "2b", 0, 0, 0.5], ["Au", "4e", 0, 0, 0.2976], ["Au", "8g", 0, 0.5, 0.0651], ["In", "4e", 0, 0, 0.376], ["Sn", "4e", 0, 0, 0.2152]], "relaxed_in": "r²SCAN", "starting_structure": "a calculated one from the Alexandria database"}, "ground_state": {"method": "r²SCAN", "program": "dft", "energy_above_hull_meV_per_atom": 75, "magnetic_order": "none"}, "notes_on_the_results": {"notes": ["At Sn, a coarser mesh of k-points changes the quadrupole splitting by 0.02 mm/s.", "So its gradient, in 10²¹ V/m², isn't given as a value: Vzz = +0.44 along c (towards a neighbouring Au) and η = 0.03.", "By Löwdin's projections, Sn's valence shell holds 1.73 s and 2.48 p electrons, of which the p orbital along the axis of Vzz holds 0.82 electrons, and the two across it 0.83 each on average. These counts move charge from anions to cations, so they compare only between sites with like neighbours, and to about 0.03 electron. In our tests an imbalance of under 0.2 electron followed the gradient poorly. In a few test crystals an s electron was worth about +3.6 mm/s of shift, and a p electron −0.4.", "The remaining notes are on the crystal's structure and ground state.", "The crystal's relaxation began in space group C2/m with 12 atoms in the primitive cell, and ended within 0.03 Å of the higher symmetry of space group I4/mmm."]}, "run_times": {"this_property": ["r²SCAN single point with electric field gradients, 2 runs (12 atoms): 22 s (392 k-points) and 32 s (768 k-points) on 16 vCPUs (Intel Xeon).", "r²SCAN single point (12 atoms, 392 k-points): 58 s on 16 vCPUs (Intel Xeon).", "Together these used 30 vCPU-minutes."]}}